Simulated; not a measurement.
{"material": "amorphous SiO₂/largely crystalline HfO₂ with an oxide layer of Sr", "family": "dipole layers between amorphous silica and largely crystalline hafnia", "design": {"dopant": "Sr", "codopant": null, "share": 50}, "added_cations_1e14_per_cm2": {"Sr": 7.26}, "method": "Learned potentials made this structure. NEP89 quenched the two films, and PET-MAD relaxed them, and then, with every mass set to 25 u, melted the middle of the stack at 5000 K, held it at 3200 K for 4.5 ps, cooled it to 1400 K in 9 ps and then to 100 K, and relaxed it. r²SCAN at 500 eV (PAW, Γ point, dipole correction) then relaxed it for up to 12 steps, towards 0.12 eV/Å. Atoms tagged 0 stayed where the potentials put them, and those tagged 2 moved as one body. The undoped stacks' and crystalline oxides' values were calculated beforehand in the DFT code, with the same PAW files. A threshold shift is the vacuum step of a blank, which is the same stack with a layer of HfO₂, less this stack's.", "check_against_measurements": "This method missed its check: for six elements, differences between mean shifts were 0.32 V off, where 0.25 was allowed and predicting no change gives 0.44. That supports a large change's direction, and not its size. The other quantities are unchecked. Measured with Sr alone, in other stacks: the most negative of five caps of unknown dose (Kirsch et al., Applied Physics Letters, 2008), whose shifts were 0.25 to 0.6 V in size (Sivasubramani et al., VLSI Symposium 2007).", "limits": "There is no silicon channel, gate metal or fixed charge, and the layer was put at the interface by hand. The potentials have no explicit long-range electrostatics. PET-MAD's energies favour large dipoles more than r²SCAN's do, so it probably exaggerates differences between layers. The slab's free faces can set its gap. The melt's height is fixed by an assumed volume for each oxide, which the added thickness mostly repeats.", "note": "This is one small glass. Its step scatters from glass to glass by 0.6 to 1.2 V, depending on the layer, so only the mean of many is a prediction. A state's shares are as the DFT code divides it among the atoms, and another division would give other shares.", "zero_of_the_shifts": "The blank only adds HfO₂ to HfO₂, which should shift nothing, yet its vacuum step lies 0.26 ± 0.05 V from that of the stack with no layer, for an unknown cause. So the zero of these shifts is unsure by about that much, and those from the blank were mostly more negative than the measured ones.", "threshold_shift_of_all_cells_V": {"mean": -1.185, "standard_error": 0.085, "cells": 127, "mean_from_the_stack_with_no_layer": -0.909}, "r2SCAN": {"vacuum_step_hafnia_less_silica_eV": -1.742, "slab_gap_eV": 3.477, "highest_filled_state_shares": {"O": 0.94, "Si": 0.0, "Hf": 0.03, "Sr": 0.03}, "lowest_empty_state_shares": {"O": 0.4, "Si": 0.0, "Hf": 0.6, "Sr": 0.0}, "threshold_shift_V": 0.715, "largest_force_left_eV_per_angstrom": 0.054, "dopants": {"Sr": {"effective_coordination_number": 5.48, "oxygen_bond_angstrom": 2.51, "share_of_its_oxygens_on_Si": 0.66, "share_of_its_oxygens_on_Hf": 0.38}}, "Si_O_Si_bridges": 42, "oxygens_on_one_Si": 12, "O_O_bonds": 0}, "structure_from_the_learned_potentials": {"cell_angstrom": [10.5, 10.5, 29.0], "elements": "O Si O Si O O O O O O Si O Si O O O O Si O Si O O O Si O O Si O O O O Si Si Si O O Si O Si O O O O O O O Si Si Si O Si O Si Si O Si O O O O Si O Si Si O O O O O O Si O O Hf O O O O O O O Hf O O Hf O O Hf Hf Hf Hf O O O O O Hf O O O O O Hf O Hf Hf Hf O Hf O Hf Hf O O O Hf O Hf Hf O O O O Hf O O O O O O Hf O O Hf O O Hf O O Hf Hf O O O O O Sr O Sr O Sr O Sr O O Sr Sr Sr Sr O", "tags": "1000110001011011010110111001100111110001110011100010011110000100000001001121121222111222111222112121122121211221121121122122122221122211211222111111111111111111", "positions_angstrom": [[1.047, 3.398, 10.151], [8.499, 0.38, 6.401], [6.005, 5.307, 7.994], [9.253, 5.872, 6.936], [3.324, 1.659, 10.62], [7.184, 3.926, 9.69], [2.183, 1.842, 8.182], [8.112, 10.235, 7.844], [0.698, 2.908, 6.262], [6.159, 8.866, 9.158], [9.8, 2.844, 7.109], [9.027, 5.746, 10.513], [1.013, 1.977, 9.36], [5.594, 0.103, 7.375], [4.296, 0.018, 13.323], [1.214, 9.996, 12.787], [1.512, 9.627, 7.851], [6.715, 8.05, 10.452], [10.091, 1.973, 8.445], [9.348, 7.163, 9.785], [4.669, 3.867, 10.058], [7.318, 10.379, 5.389], [6.515, 0.818, 9.827], [1.621, 4.352, 11.322], [6.098, 8.608, 11.822], [7.854, 5.862, 6.104], [1.434, 7.113, 6.087], [1.013, 1.945, 13.132], [2.802, 8.229, 9.828], [1.994, 0.681, 5.822], [9.397, 4.352, 7.475], [0.281, 3.31, 13.725], [0.404, 0.739, 12.113], [5.266, 1.265, 13.662], [9.347, 0.551, 12.254], [6.488, 6.444, 10.351], [5.011, 2.874, 6.186], [5.503, 6.865, 5.886], [4.252, 7.87, 5.894], [8.347, 8.265, 10.44], [1.915, 5.741, 10.541], [0.802, 0.858, 10.522], [9.069, 6.907, 8.2], [4.816, 9.271, 5.178], [0.304, 7.736, 10.164], [3.007, 3.891, 12.004], [1.057, 8.45, 13.348], [2.5, 8.381, 8.242], [2.096, 2.129, 6.578], [8.59, 2.023, 6.379], [1.746, 7.306, 10.735], [5.71, 4.23, 5.605], [5.738, 3.947, 8.87], [7.477, 5.191, 10.718], [10.077, 7.879, 13.373], [4.047, 2.892, 11.252], [5.151, 2.38, 12.394], [1.685, 7.072, 7.707], [0.053, 6.23, 5.968], [9.991, 10.393, 6.095], [1.025, 9.971, 6.321], [0.579, 4.501, 12.576], [6.66, 10.376, 8.557], [6.28, 5.552, 6.393], [3.852, 8.416, 7.361], [5.303, 1.534, 5.304], [3.381, 3.003, 6.152], [5.571, 2.79, 7.731], [1.128, 8.597, 5.492], [6.843, 0.956, 13.756], [5.718, 0.02, 5.752], [2.946, 6.941, 5.401], [7.356, 4.651, 12.182], [6.31, 6.102, 16.046], [6.38, 9.224, 22.002], [8.272, 10.471, 20.168], [1.188, 10.406, 20.208], [6.378, 3.977, 22.003], [0.683, 7.604, 19.168], [8.131, 3.651, 23.814], [8.13, 8.902, 23.815], [4.628, 5.091, 22.297], [3.114, 0.422, 17.98], [9.693, 2.563, 17.329], [9.622, 1.711, 19.059], [9.879, 9.225, 21.999], [1.137, 1.208, 23.762], [8.129, 10.34, 22.289], [9.922, 6.011, 19.481], [2.716, 1.346, 19.685], [10.102, 9.2, 19.621], [9.882, 1.25, 21.808], [4.631, 1.208, 23.761], [2.876, 3.978, 22.004], [4.177, 8.983, 16.2], [9.906, 10.478, 18.174], [4.631, 10.339, 22.29], [4.505, 0.029, 20.191], [1.127, 3.649, 23.822], [2.591, 2.564, 16.75], [7.496, 4.781, 15.397], [6.38, 6.501, 21.812], [2.879, 7.755, 23.393], [5.808, 3.663, 17.268], [2.879, 2.502, 23.389], [6.175, 4.039, 19.151], [9.88, 2.504, 23.39], [4.779, 1.835, 15.13], [4.478, 2.176, 17.102], [1.125, 8.902, 23.816], [1.129, 5.089, 22.296], [0.967, 3.685, 17.204], [6.979, 7.543, 14.881], [2.882, 1.255, 21.802], [7.516, 2.412, 19.3], [2.86, 6.058, 19.576], [4.625, 3.649, 23.817], [6.751, 7.155, 19.77], [4.423, 9.37, 18.041], [9.882, 3.974, 22.003], [8.122, 1.212, 23.759], [0.801, 3.87, 15.166], [1.136, 6.461, 23.766], [1.128, 10.341, 22.288], [6.186, 8.915, 19.076], [2.884, 6.505, 21.809], [2.878, 9.229, 22.007], [9.879, 6.5, 21.812], [8.131, 6.46, 23.767], [7.943, 5.194, 20.112], [6.398, 0.651, 19.612], [6.378, 1.251, 21.803], [4.631, 8.898, 23.815], [6.38, 7.752, 23.394], [5.785, 0.632, 17.699], [1.105, 5.203, 20.26], [9.88, 7.757, 23.391], [2.443, 5.051, 17.956], [6.4, 6.054, 18.19], [6.377, 2.503, 23.387], [8.131, 5.09, 22.294], [4.63, 6.458, 23.771], [1.057, 2.456, 19.174], [4.565, 2.536, 19.294], [3.512, 7.686, 18.69], [9.208, 3.117, 13.766], [2.576, 6.923, 16.367], [4.516, 6.101, 15.352], [2.506, 0.348, 15.037], [2.072, 7.67, 12.266], [4.694, 8.078, 13.913], [4.712, 5.266, 20.134], [7.793, 2.526, 15.633], [8.626, 7.71, 19.58], [10.195, 5.224, 17.762], [7.687, 2.2, 11.678], [8.05, 9.288, 13.285], [4.386, 10.174, 10.793], [8.832, 5.698, 13.717], [1.875, 8.474, 14.718]]}, "structure_after_r2SCAN": {"cell_angstrom": [10.5, 10.5, 29.0], "elements": "O Si O Si O O O O O O Si O Si O O O O Si O Si O O O Si O O Si O O O O Si Si Si O O Si O Si O O O O O O O Si Si Si O Si O Si Si O Si O O O O Si O Si Si O O O O O O Si O O Hf O O O O O O O Hf O O Hf O O Hf Hf Hf Hf O O O O O Hf O O O O O Hf O Hf Hf Hf O Hf O Hf Hf O O O Hf O Hf Hf O O O O Hf O O O O O O Hf O O Hf O O Hf O O Hf Hf O O O O O Sr O Sr O Sr O Sr O O Sr Sr Sr Sr O", "tags": "1000110001011011010110111001100111110001110011100010011110000100000001001121121222111222111222112121122121211221121121122122122221122211211222111111111111111111", "positions_angstrom": [[1.03, 3.397, 10.115], [8.499, 0.38, 6.401], [6.005, 5.307, 7.994], [9.253, 5.872, 6.936], [3.264, 1.694, 10.553], [7.179, 3.918, 9.684], [2.183, 1.842, 8.182], [8.112, 10.235, 7.844], [0.698, 2.908, 6.262], [6.16, 8.851, 9.092], [9.8, 2.844, 7.109], [9.008, 5.747, 10.524], [1.016, 1.969, 9.339], [5.594, 0.103, 7.375], [4.243, -0.026, 13.167], [1.194, 9.949, 12.675], [1.512, 9.627, 7.851], [6.705, 8.045, 10.386], [10.091, 1.973, 8.445], [9.339, 7.156, 9.783], [4.648, 3.897, 10.035], [7.318, 10.379, 5.389], [6.492, 0.812, 9.825], [1.614, 4.35, 11.274], [6.063, 8.629, 11.726], [7.854, 5.862, 6.104], [1.434, 7.113, 6.087], [0.98, 1.906, 13.041], [2.797, 8.221, 9.831], [1.994, 0.681, 5.822], [9.397, 4.352, 7.475], [0.225, 3.267, 13.606], [0.369, 0.697, 12.033], [5.203, 1.219, 13.526], [9.316, 0.508, 12.185], [6.478, 6.441, 10.31], [5.011, 2.874, 6.186], [5.503, 6.865, 5.886], [4.252, 7.87, 5.894], [8.332, 8.267, 10.406], [1.937, 5.732, 10.491], [0.792, 0.823, 10.462], [9.069, 6.907, 8.2], [4.816, 9.271, 5.178], [0.298, 7.722, 10.162], [2.986, 3.889, 11.984], [0.962, 8.428, 13.266], [2.5, 8.381, 8.242], [2.096, 2.129, 6.578], [8.59, 2.023, 6.379], [1.74, 7.289, 10.719], [5.71, 4.23, 5.605], [5.738, 3.947, 8.87], [7.454, 5.191, 10.707], [9.988, 7.863, 13.189], [4.015, 2.904, 11.196], [5.134, 2.352, 12.288], [1.685, 7.072, 7.707], [0.053, 6.23, 5.968], [9.991, 10.393, 6.095], [1.025, 9.971, 6.321], [0.54, 4.486, 12.495], [6.66, 10.376, 8.557], [6.28, 5.552, 6.393], [3.852, 8.416, 7.361], [5.303, 1.534, 5.304], [3.381, 3.003, 6.152], [5.571, 2.79, 7.731], [1.128, 8.597, 5.492], [6.774, 0.915, 13.672], [5.718, 0.02, 5.752], [2.946, 6.941, 5.401], [7.288, 4.657, 12.166], [6.249, 6.027, 15.82], [6.231, 9.226, 21.718], [8.141, 10.478, 19.891], [1.038, 10.405, 19.929], [6.229, 3.98, 21.719], [0.596, 7.577, 18.969], [7.982, 3.653, 23.53], [7.981, 8.905, 23.531], [4.479, 5.094, 22.013], [3.0, 0.356, 17.687], [9.567, 2.549, 17.161], [9.491, 1.656, 18.866], [9.73, 9.228, 21.714], [0.988, 1.211, 23.478], [7.98, 10.342, 22.004], [9.78, 6.002, 19.212], [2.582, 1.295, 19.388], [9.966, 9.164, 19.338], [9.733, 1.253, 21.523], [4.482, 1.211, 23.477], [2.728, 3.981, 21.72], [4.152, 8.896, 15.911], [9.777, 10.446, 17.902], [4.482, 10.341, 22.005], [4.357, 0.003, 19.913], [0.978, 3.651, 23.538], [2.475, 2.545, 16.635], [7.5, 4.728, 15.278], [6.23, 6.504, 21.528], [2.73, 7.757, 23.109], [5.692, 3.688, 17.041], [2.73, 2.504, 23.105], [6.055, 4.043, 18.926], [9.731, 2.507, 23.106], [4.646, 1.827, 14.941], [4.377, 2.195, 16.89], [0.976, 8.904, 23.532], [0.98, 5.092, 22.012], [0.841, 3.659, 17.061], [6.949, 7.457, 14.674], [2.733, 1.258, 21.517], [7.396, 2.405, 19.048], [2.691, 6.096, 19.317], [4.476, 3.651, 23.533], [6.611, 7.167, 19.497], [4.337, 9.329, 17.74], [9.734, 3.976, 21.719], [7.973, 1.214, 23.475], [0.731, 3.846, 15.036], [0.986, 6.464, 23.481], [0.979, 10.344, 22.004], [6.078, 8.928, 18.81], [2.735, 6.507, 21.525], [2.729, 9.232, 21.723], [9.73, 6.503, 21.528], [7.982, 6.463, 23.483], [7.804, 5.192, 19.845], [6.248, 0.659, 19.341], [6.229, 1.254, 21.519], [4.482, 8.901, 23.531], [6.231, 7.755, 23.11], [5.669, 0.633, 17.427], [0.948, 5.173, 19.986], [9.731, 7.76, 23.107], [2.318, 5.049, 17.728], [6.262, 6.068, 17.941], [6.228, 2.506, 23.103], [7.982, 5.093, 22.01], [4.481, 6.461, 23.487], [0.922, 2.435, 18.974], [4.495, 2.496, 19.071], [3.408, 7.668, 18.392], [9.158, 3.053, 13.622], [2.559, 6.792, 16.059], [4.488, 5.988, 15.047], [2.44, 0.295, 14.895], [2.042, 7.609, 12.27], [4.678, 7.978, 13.659], [4.557, 5.271, 19.863], [7.714, 2.476, 15.492], [8.492, 7.702, 19.266], [10.078, 5.242, 17.5], [7.673, 2.187, 11.62], [7.988, 9.272, 13.207], [4.348, 10.211, 10.681], [8.841, 5.685, 13.637], [1.639, 8.483, 14.704]]}, "run_times": ["melt and quench of 2 cells with the learned potential PET-MAD, 64 runs (160 atoms): 2,060 to 5,392 s each on 4 vCPUs (AMD EPYC, Intel Xeon).", "r²SCAN relaxation, 127 runs (160 atoms): 83 to 706 s each on 16 vCPUs (AMD EPYC, Intel Xeon).", "HSE06 single point, 4 runs (160 atoms): 406 to 810 s each on 16 vCPUs (AMD EPYC, Intel Xeon)."]}